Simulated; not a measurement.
{"formula": "Pd2RhSn", "space_group": "I-4m2", "property": "optical response and colour of a metal", "method": {"name": "r²SCAN", "program": "dft", "known_error": "In our tests on 21 metals, its reflectance near 633 nm missed the measured one by 4 percentage points in the median, but by 19 to 28 in copper, TiN and AuAl₂, and in an earlier test by 38 in VN."}, "notes": ["The spectrum is that of independent particles, without local fields or spin–orbit coupling. The free electrons' damping isn't calculated, but taken as 0.1 eV. The transitions between bands are smeared by 0.1 eV, and their lifetimes, which would smooth peaks and dips, are left out.", "A reflectance is a flat surface's at normal incidence, and the colour is that of its mirror reflection in daylight. They and ε are means over polarisations. The film is free-standing and has that mean ε, and the sunlight is AM1.5G. The sphere is far smaller than the wavelength, and a value for a range is a mean over photon energy.", "The lowest plasmon is taken as the first energy at which ε₁ rises through zero with an ε₂ under 2, or under 5 if that zero is sharp. The strongest peak of energy loss can lie far higher. Over 8 eV ε₁ often grazes zero, so the plasmon can be many eV wide, and another zero could have counted. Its energy hasn't been tested against measurement."], "values": {"unscreened_plasma_energy_of_free_electrons_eV": 5.04, "least_unscreened_plasma_energy_over_polarisations_eV": 4.99, "polarisation_of_plasmon_and_onset": "none, as they are those of the mean ε", "lowest_plasmon_eV": 17.82, "interband_onset_eV": null, "reflectance_percent": {"450 nm": 52, "550 nm": 57, "633 nm": 57, "650 nm": 57}, "permittivity_at_633_nm": {"ε1": -3.0, "ε2": 20}, "interband_ε2": {"0.5 eV": 52, "0.75 eV": 39, "1 eV": 27, "1.25 eV": 27, "1.5 eV": 23, "2 eV": 20, "3 eV": 10, "5 eV": 5.9}, "plasmonic_quality_−ε1/ε2_at_633_nm": 0.15, "colour_CIELAB": {"L*": 80, "a*": -1, "b*": 5, "C*": 5}, "sunlight_absorbed_by_an_opaque_piece_percent": 40, "daylight_through_a_10_nm_film_percent": 25, "width_of_hyperbolic_range_eV": 0.0, "absorption_of_a_small_sphere_in_water_um2_per_um3": {"400 to 700 nm": 19, "700 to 1350 nm": 5.7}, "mean_interband_ε2_from_800_to_2500_nm": 32}, "structure": {"cell": {"a": 4.492, "c": 6.244}, "sites": [["Pd", "2a", 0, 0, 0], ["Pd", "2c", 0, 0.5, 0.25], ["Rh", "2b", 0, 0, 0.5], ["Sn", "2d", 0, 0.5, 0.75]], "relaxed_in": "r²SCAN", "starting_structure": "a calculated one from the Alexandria database"}, "ground_state": {"method": "r²SCAN", "program": "dft", "energy_above_hull_meV_per_atom": 56, "magnetic_order": "none"}, "notes_on_the_results": {"notes": ["The free electrons' plasma energy is 5.04 eV (5.1 across c and 5.0 along c). The mean ε₁ first rises through zero at 3.66 eV, but with an ε₂ of 7.7 that is too damped to count as a plasmon. The lowest zero that is sharp, or has little loss, is the plasmon at 17.82 eV.", "Up to 8 eV, the mean ε₂ of the transitions between bands has a local peak of 6.0 at 7.5 eV. It is already over 1 at 0.3 eV, the lowest energy that is looked at, so no onset is given. A clear window, in which it stays under 1 just above the plasmon, is looked for only where the plasmon lies under 5 eV.", "The absorption of a small sphere of it in water has no strong, clear peak between 0.5 and 5 eV, but rises to 58 μm² per μm³ by 5 eV. The sphere's plasmon needs ε₁ near −3.5 and a small ε₂.", "From 6.19 eV to 6.34 eV, ε₁ is negative for one polarisation and positive for another, and that is the widest of several such stretches. But to count as hyperbolic it has to be larger in size than ε₂ in both, and no such range is 0.05 eV wide. Within that stretch it comes nearest at 6.29 eV, where ε is −0.18 + 5.6i across c and 0.22 + 5.9i along c."]}, "run_times": {"this_property": ["r²SCAN single point with independent-particle optics (4 atoms, 10×10×10 k-mesh, 70 bands, k·p interpolation between the k-points): 60 s on 4 vCPUs (AMD EPYC)."]}}